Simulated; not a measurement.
{"material": "amorphous SiO₂/largely crystalline HfO₂ with an oxide layer of Po, at 3.6×10¹⁴ cations/cm²", "family": "thinner and thicker dipole layers between amorphous silica and largely crystalline hafnia", "design": {"dopant": "Po", "codopant": null, "share": 50, "cations": 4}, "added_cations_1e14_per_cm2": {"Po": 3.63}, "method": "Learned potentials made this structure. NEP89 quenched the two films, and PET-MAD relaxed them, and then, with every mass set to 25 u, melted the middle of the stack at 5000 K, held it at 3200 K for 4.5 ps, cooled it to 1400 K in 9 ps and then to 100 K, and relaxed it. r²SCAN at 500 eV (PAW, Γ point, dipole correction) then relaxed it for up to 12 steps, towards 0.12 eV/Å. Atoms tagged 0 stayed where the potentials put them, and those tagged 2 moved as one body. The undoped stacks' and crystalline oxides' values were calculated beforehand in the DFT code, with the same PAW files. A threshold shift is the vacuum step of a blank, which is the same stack with a layer of HfO₂, less this stack's. The blank's layer has as many cations as this one. What HSE06 adds to the blank is taken from a blank with eight. No cell was tested for whether bonds still join the silica to the hafnia.", "check_against_measurements": "At this dose the method failed its check. With La, Al and Y, mean shifts from the blank were 0.165 V off, where predicting no shift gives 0.166, though the three came out in the measured order. From the stack with no layer, which wasn't the check's zero, they were 0.05 V off. The measured values were interpolated or scaled from other doses, and the other elements and quantities are unchecked at this one. No measured shift was compared for Po.", "limits": "There is no silicon channel, gate metal or fixed charge, and the layer was put at the interface by hand. The potentials have no explicit long-range electrostatics. PET-MAD's energies favour large dipoles more than r²SCAN's do, so it probably exaggerates differences between layers. The slab's free faces can set its gap. The melt's height is fixed by an assumed volume for each oxide, which the added thickness mostly repeats.", "note": "This is one small glass. Its step scatters from glass to glass by 0.6 to 1.2 V, depending on the layer, so only the mean of many is a prediction. A state's shares are as the DFT code divides it among the atoms, and another division would give other shares.", "zero_of_the_shifts": "The blank only adds HfO₂ to HfO₂, which should shift nothing, yet its vacuum step lies 0.21 ± 0.05 V from that of the stack with no layer, for an unknown cause. So the zero of these shifts is unsure by about that much, and those from the blank were mostly more negative than the measured ones.", "threshold_shift_of_all_cells_V": {"mean": -0.795, "standard_error": 0.072, "cells": 125, "mean_from_the_stack_with_no_layer": -0.567}, "r2SCAN": {"vacuum_step_hafnia_less_silica_eV": -0.993, "slab_gap_eV": 3.403, "highest_filled_state_shares": {"O": 0.95, "Si": 0.0, "Hf": 0.05, "Po": 0.0}, "lowest_empty_state_shares": {"O": 0.48, "Si": 0.02, "Hf": 0.06, "Po": 0.44}, "threshold_shift_V": -0.603, "largest_force_left_eV_per_angstrom": 0.381, "dopants": {"Po": {"effective_coordination_number": 3.44, "oxygen_bond_angstrom": 2.052, "share_of_its_oxygens_on_Si": 0.36, "share_of_its_oxygens_on_Hf": 0.64}}, "Si_O_Si_bridges": 41, "oxygens_on_one_Si": 14, "O_O_bonds": 0}, "structure_from_the_learned_potentials": {"cell_angstrom": [10.5, 10.5, 28.0], "elements": "O O Si O O O O O O Si Si O Si Si Si O O O Si O O O Si O O O Si Si O O Si O O O Si O Si O O Si O O O O O Si O Si O Si Si O O Si Si Si O O O O O Si O O O O Si Si O O O O Hf O O Hf Hf O O Hf O O O Hf O O O O O O O O O Hf O O O Hf Hf O O Hf O Hf O O Hf O Hf O Hf O O O Hf O Hf Hf O O O O O Hf Hf O Hf Hf Hf Hf O O O O O O Hf O O O O Hf O O O O Po Po Po O Po O O O O O", "tags": "011110111000001011111011111000010110111000100010011000110110111011010101211221211111222112112222112221111222212121111222221121121111112211222222111111111111", "positions_angstrom": [[4.499, 5.243, 8.036], [1.789, 2.614, 9.932], [6.668, 5.574, 11.434], [5.557, 7.306, 15.189], [3.429, 8.711, 12.055], [5.368, 9.921, 7.865], [9.013, 2.874, 15.672], [9.787, 2.729, 9.415], [9.461, 9.368, 15.217], [0.792, 3.009, 8.686], [7.914, 2.068, 6.412], [8.447, 5.785, 8.545], [2.76, 0.124, 5.671], [0.438, 2.083, 5.901], [9.133, 6.495, 9.806], [2.792, 8.955, 5.258], [1.907, 6.601, 12.132], [7.914, 6.48, 10.893], [1.841, 8.256, 12.118], [5.956, 6.392, 12.65], [10.125, 0.098, 9.708], [0.823, 3.657, 5.516], [4.404, 8.764, 10.725], [5.863, 1.191, 9.85], [4.051, 5.383, 14.182], [6.076, 0.743, 12.646], [1.44, 2.541, 11.572], [3.788, 9.513, 8.059], [1.086, 4.467, 7.967], [6.609, 2.054, 5.406], [2.963, 7.455, 6.089], [4.57, 7.311, 10.004], [4.731, 3.863, 5.781], [8.06, 0.978, 10.954], [4.319, 5.758, 9.583], [4.02, 1.155, 5.253], [1.501, 5.485, 11.03], [0.034, 5.807, 10.356], [5.905, 9.387, 10.945], [8.201, 5.135, 7.088], [9.337, 1.757, 5.658], [6.716, 5.608, 6.519], [2.388, 7.532, 18.47], [8.079, 3.522, 7.116], [2.84, 0.066, 7.29], [6.01, 0.874, 8.281], [5.548, 5.04, 10.392], [5.057, 2.26, 5.939], [9.622, 5.495, 6.318], [9.525, 1.438, 10.414], [6.517, 0.422, 11.121], [3.342, 8.028, 7.566], [1.396, 0.926, 5.211], [5.08, 5.308, 6.506], [10.151, 9.118, 10.362], [5.89, 3.954, 17.937], [7.493, 1.018, 7.602], [9.519, 8.003, 9.356], [5.586, 10.213, 15.066], [1.676, 6.366, 6.106], [2.79, 5.373, 10.035], [5.545, 6.067, 14.199], [9.284, 9.052, 11.708], [4.261, 6.503, 5.708], [3.579, 9.657, 9.649], [9.074, 6.284, 13.748], [0.707, 5.04, 6.455], [6.724, 10.434, 13.944], [0.707, 1.94, 7.483], [2.417, 1.804, 12.599], [5.08, 1.998, 7.552], [7.394, 4.226, 12.021], [9.112, 4.716, 21.25], [5.615, 10.392, 19.2], [10.26, 5.479, 16.94], [3.86, 2.13, 22.355], [7.36, 2.13, 22.357], [0.388, 8.08, 17.134], [5.61, 6.079, 22.73], [2.127, 9.048, 16.814], [0.85, 8.553, 13.34], [1.185, 8.703, 10.701], [0.569, 2.918, 17.457], [7.462, 6.404, 18.587], [0.356, 8.853, 20.974], [9.113, 3.274, 22.779], [3.86, 8.852, 20.971], [2.365, 2.168, 18.96], [7.24, 4.652, 17.32], [3.864, 6.13, 20.772], [5.745, 4.955, 19.233], [10.264, 0.368, 16.993], [7.355, 8.851, 20.972], [9.105, 9.965, 21.257], [7.358, 6.132, 20.772], [9.106, 0.83, 22.73], [2.11, 4.929, 19.1], [0.46, 6.478, 18.508], [5.608, 9.968, 21.26], [7.365, 3.602, 20.964], [2.109, 3.272, 22.773], [0.406, 1.313, 18.709], [4.053, 9.545, 17.249], [9.239, 8.279, 13.51], [9.079, 5.01, 19.165], [0.361, 6.133, 20.77], [5.613, 4.718, 21.248], [5.609, 0.834, 22.736], [0.357, 7.375, 22.36], [8.961, 2.238, 18.706], [3.859, 7.376, 22.36], [5.476, 7.283, 18.19], [9.104, 8.52, 22.784], [6.049, 2.396, 18.24], [9.262, 3.846, 17.431], [1.976, 0.132, 15.397], [3.812, 0.683, 18.556], [0.359, 2.129, 22.354], [2.108, 6.076, 22.726], [3.863, 3.6, 20.962], [2.109, 0.83, 22.727], [0.356, 0.882, 20.771], [7.642, 7.639, 16.933], [7.376, 0.906, 18.7], [7.355, 7.376, 22.361], [9.174, 7.521, 18.907], [2.526, 3.443, 17.35], [2.108, 9.964, 21.255], [9.101, 8.991, 17.404], [5.844, 8.731, 16.544], [3.703, 1.773, 16.848], [2.258, 3.183, 15.252], [7.342, 10.153, 17.145], [2.438, 5.512, 16.788], [3.866, 0.882, 20.773], [2.108, 8.519, 22.783], [3.793, 6.169, 18.553], [1.961, 10.22, 18.774], [7.356, 0.882, 20.774], [0.361, 3.602, 20.96], [5.606, 8.523, 22.789], [2.112, 4.716, 21.248], [9.109, 6.078, 22.728], [5.611, 3.276, 22.775], [10.443, 1.845, 11.727], [2.717, 7.774, 15.41], [9.874, 0.967, 15.02], [2.196, 5.922, 14.838], [3.281, 1.511, 14.657], [1.309, 4.142, 11.932], [8.374, 4.381, 13.821], [9.13, 10.2, 19.14], [4.457, 4.374, 17.327], [7.92, 0.99, 14.364], [6.593, 4.854, 14.672], [7.383, 9.015, 13.572]]}, "structure_after_r2SCAN": {"cell_angstrom": [10.5, 10.5, 28.0], "elements": "O O Si O O O O O O Si Si O Si Si Si O O O Si O O O Si O O O Si Si O O Si O O O Si O Si O O Si O O O O O Si O Si O Si Si O O Si Si Si O O O O O Si O O O O Si Si O O O O Hf O O Hf Hf O O Hf O O O Hf O O O O O O O O O Hf O O O Hf Hf O O Hf O Hf O O Hf O Hf O Hf O O O Hf O Hf Hf O O O O O Hf Hf O Hf Hf Hf Hf O O O O O O Hf O O O O Hf O O O O Po Po Po O Po O O O O O", "tags": "011110111000001011111011111000010110111000100010011000110110111011010101211221211111222112112222112221111222212121111222221121121111112211222222111111111111", "positions_angstrom": [[4.499, 5.243, 8.036], [1.847, 2.638, 9.888], [6.801, 5.732, 11.397], [5.859, 7.672, 15.118], [3.551, 8.697, 12.009], [5.368, 9.921, 7.865], [9.533, 3.191, 15.562], [9.824, 2.745, 9.441], [9.844, 9.743, 15.091], [0.792, 3.009, 8.686], [7.914, 2.068, 6.412], [8.447, 5.785, 8.545], [2.76, 0.124, 5.671], [0.438, 2.083, 5.901], [9.227, 6.547, 9.722], [2.792, 8.955, 5.258], [1.908, 6.66, 12.109], [8.041, 6.611, 10.826], [1.959, 8.308, 12.029], [6.178, 6.667, 12.577], [10.258, 0.122, 9.657], [0.823, 3.657, 5.516], [4.515, 8.81, 10.691], [5.92, 1.242, 9.84], [4.188, 5.857, 14.01], [6.251, 0.976, 12.598], [1.55, 2.596, 11.533], [3.788, 9.513, 8.059], [1.086, 4.467, 7.967], [6.609, 2.054, 5.406], [2.963, 7.455, 6.089], [4.69, 7.385, 9.919], [4.731, 3.863, 5.781], [8.175, 0.95, 10.897], [4.408, 5.813, 9.573], [4.02, 1.155, 5.253], [1.559, 5.537, 10.996], [0.12, 5.857, 10.27], [5.985, 9.472, 10.977], [8.201, 5.135, 7.088], [9.337, 1.757, 5.658], [6.716, 5.608, 6.519], [2.916, 7.927, 18.338], [8.079, 3.522, 7.116], [2.84, 0.066, 7.29], [6.01, 0.874, 8.281], [5.656, 5.146, 10.4], [5.057, 2.26, 5.939], [9.622, 5.495, 6.318], [9.639, 1.427, 10.409], [6.615, 0.497, 11.096], [3.342, 8.028, 7.566], [1.396, 0.926, 5.211], [5.08, 5.308, 6.506], [10.287, 9.122, 10.258], [6.466, 4.376, 17.753], [7.493, 1.018, 7.602], [9.652, 8.033, 9.227], [5.984, 10.679, 15.069], [1.676, 6.366, 6.106], [2.892, 5.436, 10.061], [5.706, 6.432, 14.126], [9.443, 9.017, 11.615], [4.261, 6.503, 5.708], [3.636, 9.7, 9.653], [9.186, 6.506, 13.766], [0.707, 5.04, 6.455], [7.072, 10.842, 13.896], [0.707, 1.94, 7.483], [2.585, 1.956, 12.568], [5.08, 1.998, 7.552], [7.523, 4.41, 12.045], [9.694, 5.151, 21.095], [6.183, 10.827, 19.042], [10.855, 5.9, 16.75], [4.443, 2.564, 22.2], [7.943, 2.565, 22.202], [0.899, 8.494, 17.031], [6.192, 6.514, 22.575], [2.632, 9.458, 16.72], [1.041, 8.705, 13.276], [1.322, 8.716, 10.596], [1.13, 3.336, 17.346], [8.003, 6.819, 18.434], [0.939, 9.288, 20.819], [9.695, 3.709, 22.624], [4.442, 9.287, 20.816], [2.946, 2.567, 18.803], [7.822, 5.067, 17.126], [4.446, 6.565, 20.616], [6.352, 5.359, 19.064], [10.757, 0.782, 16.82], [7.937, 9.286, 20.817], [9.687, 10.4, 21.102], [7.94, 6.567, 20.616], [9.688, 1.265, 22.574], [2.694, 5.332, 18.968], [0.983, 6.886, 18.387], [6.19, 10.404, 21.105], [7.947, 4.037, 20.808], [2.692, 3.707, 22.618], [0.951, 1.716, 18.556], [4.563, 9.891, 17.162], [9.462, 8.493, 13.495], [9.688, 5.444, 18.983], [0.943, 6.568, 20.615], [6.195, 5.153, 21.093], [6.191, 1.268, 22.581], [0.939, 7.81, 22.205], [9.522, 2.672, 18.56], [4.441, 7.811, 22.205], [6.038, 7.709, 18.096], [9.686, 8.955, 22.629], [6.636, 2.82, 18.043], [9.848, 4.25, 17.276], [2.449, 0.523, 15.288], [4.374, 1.089, 18.391], [0.941, 2.564, 22.199], [2.69, 6.512, 22.571], [4.445, 4.036, 20.806], [2.691, 1.265, 22.572], [0.938, 1.316, 20.615], [8.163, 8.027, 16.752], [7.936, 1.336, 18.552], [7.937, 7.811, 22.206], [9.681, 7.944, 18.769], [3.097, 3.834, 17.197], [2.69, 10.399, 21.1], [9.612, 9.404, 17.261], [6.348, 9.111, 16.427], [4.27, 2.157, 16.666], [2.685, 3.519, 15.136], [7.87, 10.56, 17.01], [2.993, 5.909, 16.662], [4.448, 1.316, 20.618], [2.69, 8.954, 22.628], [4.332, 6.581, 18.418], [2.489, 10.643, 18.612], [7.938, 1.317, 20.618], [0.943, 4.037, 20.804], [6.188, 8.958, 22.634], [2.694, 5.151, 21.093], [9.691, 6.514, 22.573], [6.193, 3.711, 22.62], [10.588, 1.813, 11.713], [3.046, 8.197, 15.245], [10.271, 1.306, 14.853], [2.411, 6.365, 14.846], [3.695, 1.882, 14.526], [1.325, 4.188, 11.868], [8.429, 4.656, 13.848], [9.699, 10.636, 18.984], [5.017, 4.783, 17.182], [8.3, 1.415, 14.166], [6.649, 5.152, 14.648], [7.682, 9.383, 13.595]]}, "run_times": ["melt and quench of 2 cells with the learned potential PET-MAD, 64 runs (156 atoms): 1,996 to 5,693 s each on 4 vCPUs (AMD EPYC, Intel Xeon).", "r²SCAN relaxation, 128 runs (156 atoms): 351 to 2,498 s each on 16 vCPUs (AMD EPYC, Intel Xeon).", "HSE06 single point, 4 runs (156 atoms): 860 to 1,402 s each on 16 vCPUs (AMD EPYC, Intel Xeon)."]}